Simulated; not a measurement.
{"formula": "LaAl2", "space_group": "Fd-3m", "property": "the elastic constants, and the bulk, shear and Young's moduli", "method": {"name": "small strains, starting from the crystal as relaxed in revPBE", "program": "our DFT code", "run_in": "revPBE", "as_run": ["Our DFT code strained the relaxed crystal, in revPBE."], "in_general": "The cell is strained slightly along each independent direction, its atoms are relaxed, and the elastic constants are read from the stresses, in the ground state's own method and magnetic order. The moduli are Hill's means for a dense polycrystal at 0 K. They say how a perfect crystal gives at first, and nothing of when it yields or breaks. Our DFT code, VASP or ABINIT gives the forces and stresses, and our own scripts fit the constants to them. Outside our DFT code they also relax the atoms, and they correct VASP's stress for its cutoff."}, "notes": ["Our DFT code strained the relaxed crystal, in revPBE."], "values": {"bulk_modulus_in_GPa": 64, "shear_modulus_in_GPa": 45, "Young's_modulus_in_GPa": 110}, "structure": {"origin_choice": 2, "cell": {"a": 8.196}, "sites": [["La", "8a", 0.125, 0.125, 0.125], ["Al", "16d", 0.5, 0.5, 0.5]], "relaxed_in": "revPBE", "starting_structure": "a calculated one from the Materials Project"}, "notes_on_the_results": {"notes": ["Elastic constants in GPa (atoms relaxed under strains of about 2%): C₁₁ = 134, C₁₂ = 29.5, C₄₄ = 40.8.", "A polycrystal, by Hill's mean: bulk modulus 64.3 GPa, shear modulus 45.1 GPa, Young's modulus 110 GPa, Poisson's ratio 0.22."]}, "run_times": {"this_calculation": ["Our DFT code, revPBE relaxation in a fixed cell for the elastic constants, 2 runs (6 atoms, 12×12×12 k-mesh, 3 steps): 12 to 13 s each on 16 vCPUs."]}}